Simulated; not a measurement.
{"formula": "K5Te3", "space_group": "I4/m", "property": "shifts of the vibrations at Γ with pressure", "method": {"name": "harmonic modes at Γ, from force constants by displacements in r²SCAN+rVV10, in cells with 2% less and more volume, with the shape and atoms relaxed", "program": "The DFT code, with our own scripts for the modes and their slopes", "known_error": "In our tests on 14 insulators without moments, half of 62 measured slopes, all under 10 cm⁻¹ per GPa, were met within 0.4, and nine in ten within 1.1."}, "notes": ["A Grüneisen parameter is −d ln ν/d ln V, and a slope is that times the frequency over the bulk modulus, both at zero pressure and 0 K.", "Under 50 cm⁻¹ neither a Grüneisen parameter nor a slope counts as a value, since a small error in the forces can change them much.", "In our tests, two codes' Grüneisen parameters differed by up to 0.15 for lines above 170 cm⁻¹, and mostly by up to 0.4 for those from 90 to 150, and none under 90 was compared. For a line near 90 cm⁻¹ that pressure softens fast, they were −5.9 and −4.4.", "Polar modes are taken at their transverse frequencies.", "The values leave out spin–orbit coupling."], "caution": "The crystal's structure or ground state is in some doubt; see the notes after the results.", "values": {"highest_mode_slope_cm-1_per_GPa": 11.2, "highest_mode_gruneisen_parameter": 1.12, "least_gruneisen_parameter_of_modes_from_50_cm-1": 0.0, "modes": [{"frequency_cm-1": 44, "symmetry": "Au", "allowed_in": "infrared", "gruneisen_parameter": null, "slope_cm-1_per_GPa": null, "kinetic_energy_and_motion": "Te 94%; shifts Te₂ groups"}, {"frequency_cm-1": 45, "symmetry": "Eg", "allowed_in": "Raman", "gruneisen_parameter": null, "slope_cm-1_per_GPa": null, "kinetic_energy_and_motion": "Te 96%; turns Te₂ groups"}, {"frequency_cm-1": 50, "symmetry": "Eu", "allowed_in": "infrared", "gruneisen_parameter": null, "slope_cm-1_per_GPa": null, "kinetic_energy_and_motion": "Te 75%, K 25%"}, {"frequency_cm-1": 53, "symmetry": "Eg", "allowed_in": "Raman", "gruneisen_parameter": 1.0, "slope_cm-1_per_GPa": 3.0, "kinetic_energy_and_motion": "Te 77%, K 23%"}, {"frequency_cm-1": 53, "symmetry": "Ag", "allowed_in": "Raman", "gruneisen_parameter": 2.4, "slope_cm-1_per_GPa": 6.9, "kinetic_energy_and_motion": "Te 99%"}, {"frequency_cm-1": 60, "symmetry": "Bg", "allowed_in": "Raman", "gruneisen_parameter": 0.7, "slope_cm-1_per_GPa": 2.3, "kinetic_energy_and_motion": "Te 90%"}, {"frequency_cm-1": 62, "symmetry": "Bu", "allowed_in": "neither Raman nor infrared", "gruneisen_parameter": 0.8, "slope_cm-1_per_GPa": 2.8, "kinetic_energy_and_motion": "Te 89%"}, {"frequency_cm-1": 68, "symmetry": "Eu", "allowed_in": "infrared", "gruneisen_parameter": 1.3, "slope_cm-1_per_GPa": 4.8, "kinetic_energy_and_motion": "Te 89%"}, {"frequency_cm-1": 73, "symmetry": "Ag", "allowed_in": "Raman", "gruneisen_parameter": 2.9, "slope_cm-1_per_GPa": 11.5, "kinetic_energy_and_motion": "K 100%"}, {"frequency_cm-1": 74, "symmetry": "Eg", "allowed_in": "Raman", "gruneisen_parameter": 2.6, "slope_cm-1_per_GPa": 10.8, "kinetic_energy_and_motion": "K 88%"}, {"frequency_cm-1": 80, "symmetry": "Au", "allowed_in": "infrared", "gruneisen_parameter": 2.5, "slope_cm-1_per_GPa": 10.9, "kinetic_energy_and_motion": "K 86%"}, {"frequency_cm-1": 83, "symmetry": "Bg", "allowed_in": "Raman", "gruneisen_parameter": 1.2, "slope_cm-1_per_GPa": 5.6, "kinetic_energy_and_motion": "Te 87%"}, {"frequency_cm-1": 85, "symmetry": "Bu", "allowed_in": "neither Raman nor infrared", "gruneisen_parameter": 2.0, "slope_cm-1_per_GPa": 9.7, "kinetic_energy_and_motion": "K 100%"}, {"frequency_cm-1": 89, "symmetry": "Ag", "allowed_in": "Raman", "gruneisen_parameter": 0.7, "slope_cm-1_per_GPa": 3.5, "kinetic_energy_and_motion": "Te 73%, K 27%"}, {"frequency_cm-1": 91, "symmetry": "Bg", "allowed_in": "Raman", "gruneisen_parameter": 1.9, "slope_cm-1_per_GPa": 9.9, "kinetic_energy_and_motion": "K 94%"}, {"frequency_cm-1": 92, "symmetry": "Ag", "allowed_in": "Raman", "gruneisen_parameter": 1.7, "slope_cm-1_per_GPa": 8.6, "kinetic_energy_and_motion": "K 97%"}, {"frequency_cm-1": 94, "symmetry": "Eu", "allowed_in": "infrared", "gruneisen_parameter": 2.3, "slope_cm-1_per_GPa": 11.9, "kinetic_energy_and_motion": "K 88%"}, {"frequency_cm-1": 97, "symmetry": "Au", "allowed_in": "infrared", "gruneisen_parameter": 1.4, "slope_cm-1_per_GPa": 7.3, "kinetic_energy_and_motion": "K 75%, Te 25%"}, {"frequency_cm-1": 99, "symmetry": "Bg", "allowed_in": "Raman", "gruneisen_parameter": 2.3, "slope_cm-1_per_GPa": 12.7, "kinetic_energy_and_motion": "K 92%"}, {"frequency_cm-1": 99, "symmetry": "Bu", "allowed_in": "neither Raman nor infrared", "gruneisen_parameter": 2.2, "slope_cm-1_per_GPa": 12.3, "kinetic_energy_and_motion": "K 89%"}, {"frequency_cm-1": 103, "symmetry": "Eg", "allowed_in": "Raman", "gruneisen_parameter": 1.5, "slope_cm-1_per_GPa": 8.6, "kinetic_energy_and_motion": "K 97%"}, {"frequency_cm-1": 104, "symmetry": "Eu", "allowed_in": "infrared", "gruneisen_parameter": 1.9, "slope_cm-1_per_GPa": 10.9, "kinetic_energy_and_motion": "K 87%"}, {"frequency_cm-1": 109, "symmetry": "Ag", "allowed_in": "Raman", "gruneisen_parameter": 2.0, "slope_cm-1_per_GPa": 12.3, "kinetic_energy_and_motion": "K 77%, Te 23%"}, {"frequency_cm-1": 109, "symmetry": "Bg", "allowed_in": "Raman", "gruneisen_parameter": 1.5, "slope_cm-1_per_GPa": 9.4, "kinetic_energy_and_motion": "K 97%"}, {"frequency_cm-1": 110, "symmetry": "Eu", "allowed_in": "infrared", "gruneisen_parameter": 1.6, "slope_cm-1_per_GPa": 9.6, "kinetic_energy_and_motion": "K 78%, Te 22%"}, {"frequency_cm-1": 114, "symmetry": "Au", "allowed_in": "infrared", "gruneisen_parameter": 1.4, "slope_cm-1_per_GPa": 8.8, "kinetic_energy_and_motion": "K 100%"}, {"frequency_cm-1": 122, "symmetry": "Eg", "allowed_in": "Raman", "gruneisen_parameter": 1.7, "slope_cm-1_per_GPa": 11.7, "kinetic_energy_and_motion": "K 88%"}, {"frequency_cm-1": 122, "symmetry": "Eu", "allowed_in": "infrared", "gruneisen_parameter": 1.4, "slope_cm-1_per_GPa": 9.3, "kinetic_energy_and_motion": "K 89%"}, {"frequency_cm-1": 127, "symmetry": "Bg", "allowed_in": "Raman", "gruneisen_parameter": 1.2, "slope_cm-1_per_GPa": 8.5, "kinetic_energy_and_motion": "K 99%"}, {"frequency_cm-1": 147, "symmetry": "Ag", "allowed_in": "Raman", "gruneisen_parameter": 1.0, "slope_cm-1_per_GPa": 8.0, "kinetic_energy_and_motion": "K 96%"}, {"frequency_cm-1": 152, "symmetry": "Eu", "allowed_in": "infrared", "gruneisen_parameter": 1.3, "slope_cm-1_per_GPa": 10.7, "kinetic_energy_and_motion": "K 89%"}, {"frequency_cm-1": 167, "symmetry": "Ag", "allowed_in": "Raman", "gruneisen_parameter": 0.0, "slope_cm-1_per_GPa": 0.1, "kinetic_energy_and_motion": "Te 98%; stretches Te–Te"}, {"frequency_cm-1": 182, "symmetry": "Bg", "allowed_in": "Raman", "gruneisen_parameter": 1.12, "slope_cm-1_per_GPa": 11.2, "kinetic_energy_and_motion": "K 95%"}], "bulk_modulus_GPa": 18, "percent_change_of_axes_for_1_percent_of_volume": {"a": 0.31, "c": 0.37}}, "structure": {"cell": {"a": 13.618, "c": 6.384}, "sites": [["K", "4d", 0, 0.5, 0.25], ["K", "8h", 0.088, 0.2191, 0], ["K", "8h", 0.2749, 0.4094, 0], ["Te", "4e", 0, 0, 0.2797], ["Te", "8h", 0.1558, 0.6561, 0]], "relaxed_in": "r²SCAN+rVV10", "starting_structure": "a measured one from the Crystallography Open Database"}, "ground_state": {"method": "r²SCAN+rVV10", "program": "dft", "energy_above_hull_meV_per_atom": 0, "magnetic_order": "none"}, "notes_on_the_results": {"notes": ["A separate calculation of its harmonic spectrum, by frozen waves, found no imaginary mode at its own wavevectors.", "The remaining notes are on the crystal's structure and ground state.", "In r²SCAN+rVV10, a gap as narrow as this crystal's is often half the real one, or less."]}, "run_times": {"this_property": ["r²SCAN+rVV10 relaxation in a fixed cell, 5 runs (16 atoms, 81 k-points): from 10 s (1 step) to 21 s (4 steps) on 16 vCPUs (AMD EPYC), summing to 74 s.", "r²SCAN+rVV10 finite-difference Γ-point phonons with their ground state, 4 runs (16 atoms): from 5.2 min (81 k-points) to 17 min (320 k-points) on 16 vCPUs (Intel Xeon), summing to 52 min.", "Together these used 14 vCPU-hours."]}}